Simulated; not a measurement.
{"formula": "C14H14Cl2CoN4", "space_group": "P2_1", "property": "refractive index and optical absorption", "method": {"name": "r²SCAN+rVV10 by independent particles, moved to HSE06's gap, without excitons, local fields, phonons or spin–orbit coupling", "program": "dft", "known_error": "We have no test on magnets, and in our tests on 54 other crystals with direct gaps over 1.2 eV, it missed the refractive index measured below the gap by 3% on average."}, "notes": ["The onsets share the error of HSE06's gap. In our tests on 44 magnetic insulators of 3d metals, HSE06 missed the measured gap, mostly an edge of absorption, by 0.7 eV on average, and was usually too wide.", "Coordinates of k are in the reciprocal axes of the conventional cell.", "The remaining notes are on the crystal's structure and ground state.", "Without a U, the gap in r²SCAN+rVV10 of a compound with moments on an open d shell can be several times too narrow.", "r²SCAN+rVV10 can choose the wrong magnetic order, or give one to a crystal that really has none."], "caution": "Some of these results are doubtful; see the notes after them.", "structure": {"cell": {"a": 7.492, "b": 10.869, "c": 8.911, "beta": 96.43}, "sites": [["Co", "2a", 0.1891, -0.001, 0.2993], ["C", "2a", 0.0558, 0.281, 0.7535], ["C", "2a", 0.1438, 0.4798, 0.231], ["C", "2a", 0.1454, 0.5552, 0.964], ["C", "2a", 0.1958, 0.4912, 0.3849], ["C", "2a", 0.1999, 0.2376, 0.8518], ["C", "2a", 0.2094, 0.5614, 0.1297], ["C", "2a", 0.2484, 0.3352, 0.9471], ["C", "2a", 0.2566, 0.9608, 0.6284], ["C", "2a", 0.3112, 0.5847, 0.4392], ["C", "2a", 0.3265, 0.6548, 0.1847], ["C", "2a", 0.3559, 0.8958, 0.7439], ["C", "2a", 0.3764, 0.6676, 0.3392], ["C", "2a", 0.4626, 0.8172, 0.6705], ["C", "2a", 0.4983, 0.7708, 0.3997], ["N", "2a", 0.0172, 0.3974, 0.7875], ["N", "2a", 0.1368, 0.4293, 0.9069], ["N", "2a", 0.2975, 0.924, 0.493], ["N", "2a", 0.4253, 0.8364, 0.5213], ["H", "2a", 0.0223, 0.7353, 0.3394], ["H", "2a", 0.0093, 0.5928, 0.9423], ["H", "2a", 0.053, 0.4063, 0.1907], ["H", "2a", 0.145, 0.4264, 0.4624], ["H", "2a", 0.1584, 0.0326, 0.6335], ["H", "2a", 0.2319, 0.6093, 0.8981], ["H", "2a", 0.2613, 0.1479, 0.8562], ["H", "2a", 0.3489, 0.5937, 0.5599], ["H", "2a", 0.3522, 0.9069, 0.8638], ["H", "2a", 0.3526, 0.3447, 0.0397], ["H", "2a", 0.3764, 0.7199, 0.1067], ["H", "2a", 0.3706, 0.2359, 0.5523], ["H", "2a", 0.4373, 0.2501, 0.2882], ["H", "2a", 0.4809, 0.3371, 0.6885], ["Cl", "2a", 0.0796, 0.1785, 0.3686], ["Cl", "2a", 0.3936, 0.024, 0.137]], "relaxed_in": "r²SCAN+rVV10", "starting_structure": "a measured one from the Crystallography Open Database"}, "values": {"refractive_index_at_long_wavelengths": 1.69, "electronic_permittivity": 2.87, "refractive_index_at_589_nm": 1.72, "refractive_index_at_589_nm_by_polarisation": {"at 17° from a": 1.65, "along b": 1.72, "at 23° from c": 1.78}, "birefringence_at_long_wavelengths": 0.124, "birefringence_at_589_nm": 0.132, "abbe_number": 42, "onset_of_direct_absorption_at_1_per_μm_eV": 4.42, "onset_above_band_gap_eV": 0.05, "onset_of_direct_absorption_at_10_per_μm_eV": 6.02, "direct_absorption_at_589_nm_per_μm": 0, "efficiency_of_an_ideal_solar_cell_0.5_μm_thick_by_direct_absorption_percent": 0.0}, "ground_state": {"method": "r²SCAN+rVV10", "program": "dft", "energy_above_hull_meV_per_atom": 234, "magnetic_order": "ferromagnetic", "kind_of_order_is_decided_in_this_method": false}, "notes_on_the_results": {"notes": ["Every transition is moved up by 2.35 eV, which makes the least direct gap 4.42 eV, as in HSE06. The band gap in HSE06 is 4.38 eV, and without phonons nothing is absorbed between the two.", "The transition across r²SCAN+rVV10's least direct gap, at the zone-boundary point k = (0, 0, 0.5), is weak: its Kane energy 2|p|²/m is 0.03 eV, as a mean over polarisations. Several states lie at each end, and the Kane energy is summed over those at one end. The first transition at that point whose mean Kane energy is 1 eV or more lies 2.71 eV higher.", "Some polarisation reaches 1 per μm at 4.42 eV, and at 4.53 eV all of them do, a spread of 0.11 eV. The first polarisation lies at 28° from a and the last at 27° from c, 84° apart.", "Up to 11 eV, the mean ε₂, smoothed by 0.1 eV, has peaks of 0.23 at 5.0 eV, 4.6 at 7.4 eV and 1.8 at 9.5 eV.", "The shift exceeds the gap that it corrects, so the strength of the absorption near the edge is uncertain. Where that absorption is strong, the index is uncertain too, even at long wavelengths. In a magnet one shift for all transitions is crude, and those within an ion's own shell, which colour many such crystals, are missing. Local fields would lower the index and the absorption most for light polarised perpendicular to its chains.", "The remaining notes are on the crystal's structure and ground state.", "The magnetic order is undecided, since the lowest states are too close to rank with confidence. The spins lie 7.3 Å or more apart and hardly couple, so they would be paramagnetic at all but the lowest temperatures."]}, "run_times": {"this_property": ["HSE06 single point with band energies (70 atoms, 12 k-points, bands at 6 k-points, spin-polarised): 83 s on 32 vCPUs (AMD EPYC).", "r²SCAN+rVV10 single point with independent-particle optics (70 atoms, 60 k-points, 306 bands, k·p interpolation between the k-points, spin-polarised): 4.9 min on 16 vCPUs (AMD EPYC).", "r²SCAN+rVV10 single point with independent-particle optics (70 atoms, 60 k-points, 1 k-point for the optics, 101 empty bands, spin-polarised): 4.7 min on 16 vCPUs (AMD EPYC).", "Together these used 3.3 vCPU-hours."]}}